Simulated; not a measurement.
{"step": "Ni(CH2CHCH2)2* → Ni(CH2CHCH2)(CH2CHCH)* + H*", "covered_by": "Cl*, 9 in the cell, or 7.8 a nm²", "face": "NiSi₂(111)", "about": "Part of a network of reactions for the thermal atomic layer deposition of NiSi2 on itself. The slab was cut from the crystal at rev-vdW-DF2's lattice (a = 5.437 Å), and is 10.9 Å thick, with its lowest 50% of atoms held and Si outermost. In rev-vdW-DF2 it had the lowest surface energy of 18 endings of 9 low-index faces that aren't polar, each in its smallest cell, at chemical potentials midway between those of the film's equilibria with its two neighbouring solids. In rev-vdW-DF2's tests of this slab with Cl, CO and an adatom, a finer k-mesh than the energies' moved an energy of adsorption by up to 0.02 eV (2.5%), a wider cell (where the site was the same) by 0.009 eV (1.1%), and more held layers by 0.01 eV (1.2%), where the percentages are of those energies' mean size.", "method": "Plane-wave PAW DFT in our DFT code. rev-vdW-DF2 made the structures and vibrations, from starts that learned potentials proposed, and r²SCAN+rVV10, optB88-vdW and RPBE are single points on those structures. optB88-vdW is close kin to rev-vdW-DF2, so their agreement shows little. RPBE has no dispersion, so it binds large fragments too weakly, to the slab and to each other. A star marks what is adsorbed. Energies are electronic, with no zero-point energy unless they say so. PET-MAD ran with D3 dispersion. The slab is Ni36Si72, with its lowest 54 atoms held, in a cell of 1.15 nm² by 30 Å, with a dipole correction. Its k-mesh is 2×2 shifted for structures and 3×3 shifted for energies, which are extrapolated from a Gaussian smearing of 0.2 eV. Each energy had a search for lower electronic states. rev-vdW-DF2's also tested for a magnet, and the other methods have spin only where it found one. In a bond or a structure the slab's atoms are marked (s) and the layer's (l), and z is from the slab's highest atom under the layer alone. Atoms count as bonded within 1.22 times the sum of their covalent radii plus 0.1 Å, and hollows of different stacking aren't told apart. Wavenumbers are with the slab held still, so by the reduced mass the stretch of a bond to one of its atoms is too low, by up to about half where that atom is much the lighter. The layer is held still too, so the stretch of a heavy atom's bond to one of its light atoms can be several times too low. The layer's copies are spectators, and whatever the equation names is added to them. Every structure has that same count, which stay whole on the slab but are arranged anew, and its energy is taken against the layer alone, as its own search arranged it, which needn't be the lowest way. What is added can squeeze the spectators into the rest of a small cell, which can cost more than on a wide face at this coverage. Only a metal atom that is added, bare or in a complex, may bond to spectators, and not if one of its ligands is their like. Any other bond to one counts as another species, and so as another step. Whether such a layer would form, or last at a process's temperature, isn't tested here. Each reactant and product is at its lowest found, in a cell of its own with the whole layer. But Ni(CH2CHCH2)2* was sought by landing the free molecule, so a lower form may lie behind a barrier. A path may pass through such a form, and the values still count from the given one.", "the_layer_alone_in_rev-vdW-DF2": {"copies_by_their_bonds": {"Cl to 1 Si": 9}}, "search": "The learned potential PET-MAD began 18 scans and 40 guesses with the bonds half made, tried tops in 80 further arrangements of the spectators, and refined the lowest. DFT tried 3 of its lowest paths, and a lower one may exist. Moves between sites, of the spectators too, are taken to be faster than the step.", "known_errors": ["Against 15 barriers of small molecules on Ru, Rh, Ir and NiAl, derived from measurements (three are those of functionals that match molecular beams, one of them RPBE), the mean absolute error was 0.41 eV (46% of the mean size) in rev-vdW-DF2, 0.50 (55%) in r²SCAN+rVV10, 0.35 (39%) in optB88-vdW and 0.16 (18%) in RPBE. On average rev-vdW-DF2 put the 7 from the gas 0.56 eV (77%) too low, the 5 splittings on the surface 0.29 eV (31%) too low and the 3 recombinations 0.28 eV (22%) too high. In rev-vdW-DF2, 29 differences between them of over 0.2 eV (0.87 on average) were 58% off, and 86% had the right sign. So rev-vdW-DF2 missed our pass mark (0.2 eV and 25%, with differences under 50% off and 85% right in sign). RPBE met it. Trends between faces are barely tested. No measured case had a halogen, a precursor or a large ligand, or was on Mo or a silicide.", "In all 26 whole reactions that were checked against tabulated enthalpies (of metal halides, carbonyls and RuO₄), all four methods put the way from the gaseous precursor to the film too far uphill, by a mean 1.6 to 1.9 eV a molecule (47% to 57% of the mean size). Their spread doesn't show this error, and how it's shared among the steps is unknown.", "That check is of clean faces. Among spectators only two values were checked, water's binding among O on Ru and CO's barrier to burning among O on Rh (with 0.44 of a layer, against the measured 0.5), and the mean absolute error was 0.18 eV (20% of the mean size) in rev-vdW-DF2, 0.33 (37%) in r²SCAN+rVV10, 0.18 (21%) in optB88-vdW and 0.27 (30%) in RPBE. These are too few for a pass.", "A lower arrangement may exist. A fragment that is no step's reactant has seldom had such a start.", "Of 161 random states and tops on covered faces, a search twice as long from another seed found one lower by over 0.1 eV for 29 (18%), by 1.12 eV at most, and only a higher one for 25. It found one for 1 of the 2 that had none.", "In 14 random cases with no spin in the narrower cells, VASP's r²SCAN+rVV10 gave the saddles' heights over their two ends within 0.008 eV of this program's on average (1.0% of their mean size), and 0.04 eV at worst."], "outcome": "The top is a saddle that was converged on DFT's forces, with a negative curvature along its mode. DFT relaxations from its two sides gave the structures before and after it. Those could stop at 0.05 eV/Å, so either may be a shelf and no true minimum.", "top_above_the_reactants_eV": {"covered": {"rev-vdW-DF2": 2.14, "r²SCAN+rVV10": 2.24, "optB88-vdW": 2.19, "RPBE": 3.3, "range": "1.16 eV, 47% of their mean size (0.10 eV without RPBE)"}, "clean": {"rev-vdW-DF2": 1.34, "r²SCAN+rVV10": 1.38, "optB88-vdW": 1.38, "RPBE": 1.41}}, "top_above_the_free_molecule_eV": {"covered": {"rev-vdW-DF2": 1.55, "r²SCAN+rVV10": 1.61, "optB88-vdW": 1.43, "RPBE": 3.38, "range": "1.95 eV, 98% of their mean size (0.18 eV without RPBE)", "signs": "agree"}, "clean": {"rev-vdW-DF2": -1.55, "r²SCAN+rVV10": -1.79, "optB88-vdW": -1.61, "RPBE": -0.11}}, "rise_of_the_top_from_the_clean_face_eV": {"rev-vdW-DF2": 3.11, "r²SCAN+rVV10": 3.4, "optB88-vdW": 3.04, "RPBE": 3.49, "range": "0.45 eV, 14% of their mean size (0.36 eV without RPBE)", "signs": "agree"}, "rates": {"about": "By transition-state theory, at kT/h over the highest in free energy of the top and the two sides, with no tunnelling, diffusion or count of equivalent paths. Where two fragments meet, a constant is per site, and is to be multiplied by both coverages. The adsorbate's atoms vibrate harmonically on a rigid slab, with imaginary modes and those under 50 cm⁻¹ raised to that, which understates the entropy of what is loosely bound. They leave out the layer's own vibrations and the entropy of its arrangements. The products apart have no energy here, so no rise to them is counted.", "°C": [200, 300, 400], "forward": {"rev-vdW-DF2_zero_point_change_to_the_top_eV": -0.18, "rev-vdW-DF2_prefactor_over_the_top_at_300_°C_per_s": "6.6e+11", "log10_rate_constant_per_s": {"rev-vdW-DF2": [-9.2, -5.5, -2.9], "r²SCAN+rVV10": [-10.2, -6.3, -3.6], "optB88-vdW": [-9.7, -5.9, -3.2], "RPBE": [-21.5, -15.6, -11.5], "range": [12.3, 10.1, 8.6], "range_without_RPBE": [1.0, 0.8, 0.7]}}, "from_the_gas": {"about": "Of an ideal gas that is trapped at every collision, and then either leaves or takes this step, on 15 sites a nm². It assumes a free way to where the path begins, which may be a ready hole in the layer, so the real chance may be orders of magnitude lower.", "collisions_per_site_and_s_at_10_Pa": [6800.0, 6200.0, 5700.0], "log10_chance_per_collision_if_the_way_in_is_free": {"rev-vdW-DF2": [-20.3, -17.5, -15.5], "r²SCAN+rVV10": [-20.9, -18.0, -15.9], "optB88-vdW": [-19.1, -16.4, -14.5], "RPBE": [-39.8, -33.6, -29.1], "range": [20.7, 17.2, 14.6], "range_without_RPBE": [1.8, 1.6, 1.4]}}}, "in_rev-vdW-DF2": {"apart": {"Ni(CH2CHCH2)2*": "it lies clear of the slab", "H*": "H to 1 Ni and 1 Si"}, "along_the_path": {"before": {"eV_against_the_top_on_the_structures_mesh": -1.29, "parting_C10–H12_Å": 1.1, "bonded": "C to 1 Si; Ni to a spectator's Cl (×2)"}, "top": {"eV_against_the_top_on_the_structures_mesh": 0.0, "parting_C10–H12_Å": 1.74, "bonded": "C to 1 Si; H to 1 Ni; Ni to a spectator's Cl"}, "after": {"eV_against_the_top_on_the_structures_mesh": -0.2, "parting_C10–H12_Å": 2.58, "bonded": "C to 1 Si; H to 1 Ni and 1 Si; Ni to a spectator's Cl"}}, "at_the_top": {"bonds_to_the_slab_Å": {"C10–Si(s)": [1.86], "H12–Ni(s)": [1.59]}, "own_bonds_Å": {"Ni1–C2": 1.98, "Ni1–C5": 1.99, "C2–C5": 1.42, "Ni1–C7": 2.11, "C5–C7": 1.4, "C10–C13": 1.4, "Ni1–C15": 2.03, "C13–C15": 1.42}, "bader_charge_e": -0.28, "bader_charges_e": {"Ni1": 0.59, "C2": -0.11, "C5": -0.06, "C7": -0.12, "C10": -0.79, "C13": -0.02, "C15": -0.14}, "work_function_eV": {"the_layer_alone": 5.79, "with_it": 4.5}, "wavenumbers_cm-1": "693i 48 57 93 105 117 126 190 207 227 286 301 322 362 410 428 477 604 648 700 744 754 826 891 895 901 935 949 967 1002 1012 1155 1196 1218 1226 1231 1305 1380 1408 1457 1480 1497 2984 3011 3014 3039 3047 3061 3081 3111 3133", "to_the_nearest_spectators_Å": ["Ni1–Cl(l) 2.25", "H14–Cl(l) 2.58", "H11–Cl(l) 2.70"], "structure_Å": "Ni1 0.00 0.00 3.94; C2 -1.48 0.77 5.01; H3 -2.01 1.36 4.26; H4 -2.10 0.13 5.63; C5 -0.22 1.22 5.50; H6 0.17 0.83 6.44; C7 0.62 1.90 4.62; H8 1.67 2.05 4.86; H9 0.22 2.50 3.80; C10 -0.58 -2.68 1.76; H11 0.29 -3.28 2.01; H12 0.44 -1.62 0.82; C13 -1.21 -2.01 2.81; H14 -2.19 -1.55 2.62; C15 -0.68 -1.91 4.12; H16 -1.40 -1.87 4.94; H17 0.22 -2.49 4.33; Si(s) -1.21 -2.92 0.02; Ni(s) 0.90 -1.71 -0.71; Cl(l) 1.90 -0.28 2.77; Cl(l) -3.43 0.63 2.03; Cl(l) 2.99 -3.16 2.04"}}, "notes": ["Ni(CH2CHCH2)2* is bound differently on the clean face (Ni to 1 Ni and 2 Si; C to 1 Si (×2)), so the two faces' values are of unlike states.", "The two faces' tops are bound in unlike ways, so their difference includes a change of path."], "doubts": ["Some of these results are doubtful; see the notes after them."], "notes_on_the_results": {"doubts": ["On PET-MAD 9 of 56 starts of Ni(CH2CHCH2)2* broke up, so it may split where it reaches the slab, as most of those starts put it in a ready hole in the layer. Its state is only the lowest that stayed whole.", "The top, with the layer, moves an atom of the slab by about 1.06 Å, so it doesn't simply lie on the face as that was cut."]}, "run_times": ["a search for a fragment's layers with the learned potential PET-MAD (126 atoms): 3,204 s on 16 vCPUs (AMD EPYC).", "anneals by molecular dynamics, and relaxations with a learned potential, and not DFT (117 atoms): 28 s on one shared H100.", "relaxations with a learned potential, and not DFT (117 atoms): 1 s on one shared H100.", "rev-vdW-DF2 relaxation of a slab in our DFT code, 2 runs (117 atoms): 87 to 107 s each on 16 vCPUs (AMD EPYC).", "rev-vdW-DF2 single point on a slab in our DFT code, with a search for lower electronic states, 4 runs (117 to 134 atoms): 42 to 847 s each on 16 vCPUs (AMD EPYC, Intel Xeon).", "a search for a fragment's poses with the learned potential PET-MAD (125 atoms): 778 s on 16 vCPUs (AMD EPYC).", "a search for a step's saddles with the learned potential PET-MAD, 2 runs (125 to 134 atoms): 777 to 3,636 s each on 16 vCPUs (AMD EPYC).", "a search for a fragment's poses among spectators with the learned potential PET-MAD (134 atoms): 1,397 s on 16 vCPUs (AMD EPYC).", "rev-vdW-DF2 search for a saddle and its ends in our DFT code, with the learned potential PET-MAD choosing the steps (134 atoms): 1,699 s on 16 vCPUs (Intel Xeon).", "r²SCAN+rVV10 single point on a slab in our DFT code, with a search for lower electronic states, 2 runs (117 to 134 atoms): 245 to 271 s each on 16 vCPUs (AMD EPYC).", "optB88-vdW single point on a slab in our DFT code, with a search for lower electronic states, 2 runs (117 to 134 atoms): 70 to 77 s each on 16 vCPUs (AMD EPYC).", "RPBE single point on a slab in our DFT code, with a search for lower electronic states, 2 runs (117 to 134 atoms): 48 to 54 s each on 16 vCPUs (AMD EPYC).", "rev-vdW-DF2 force constants of an adsorbate by finite differences in our DFT code, 3 runs (134 atoms): 684 to 1,702 s each on 16 vCPUs (AMD EPYC, Intel Xeon)."]}